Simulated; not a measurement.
{"formula": "Ni2SiP", "space_group": "P2_1/c", "property": "electric field gradients and quadrupole couplings", "method": {"name": "r²SCAN", "program": "our DFT code", "known_error": "In our tests on 74 crystals, 83 quadrupole couplings of various elements lay typically 10% from the measured ones, and within 25% four times in five, though small ones can be far off."}, "notes": ["The gradients are for atoms at rest. Vzz is the tensor's principal value of largest size. A coupling is the size of eQVzz/h, for the isotope's tabulated quadrupole moment Q (Stone, IAEA, INDC(NDS)-0833, 2021). A site's number counts its element's sites in the structure's order."], "caution": "Some of these results are doubtful; see the notes after them.", "structure": {"cell": {"a": 6.794, "b": 5.754, "c": 4.95, "beta": 90.08}, "sites": [["Ni", "4e", 0.1156, 0.2061, 0.4952], ["Ni", "4e", 0.3637, 0.7122, 0.007], ["Si", "4e", 0.3793, 0.0913, 0.1992], ["P", "4e", 0.1295, 0.5727, 0.3053]], "relaxed_in": "r²SCAN", "starting_structure": "a calculated one from the Alexandria database"}, "values": {"sites": {"Ni1": {"Vzz_1e21_V_per_m2": -2.28, "asymmetry": 0.75, "Vzz_axis": "at 55° to its shortest bond (to P)", "isotope": "61Ni", "quadrupole_coupling_size_MHz": 8.92, "highest_NQR_line_MHz": 4.86}, "Ni2": {"Vzz_1e21_V_per_m2": -2.67, "asymmetry": 0.43, "Vzz_axis": "towards a neighbouring Ni", "isotope": "61Ni", "quadrupole_coupling_size_MHz": 10.4, "highest_NQR_line_MHz": 5.38}, "Si": {"Vzz_1e21_V_per_m2": 2.38, "asymmetry": 0.83}, "P": {"Vzz_1e21_V_per_m2": -3.72, "asymmetry": 0.73}}}, "ground_state": {"method": "r²SCAN", "program": "our DFT code", "energy_above_hull_meV_per_atom": 47, "magnetic_order": "none"}, "notes_on_the_results": {"notes": ["By Löwdin's projections, Ni1's d orbitals hold 8.84 electrons, and dxy + dx²−y² − (dxz + dyz)/2 − dz² is −0.02, with z along the axis of Vzz; Ni2's d orbitals hold 8.86 electrons, and dxy + dx²−y² − (dxz + dyz)/2 − dz² is −0.01, with z along the axis of Vzz. These counts move charge from anions to cations, so they compare only between sites with like neighbours, and to about 0.03 electron. A positive imbalance makes Vzz more positive, but uneven p orbitals, which aren't counted, often outweigh it.", "The gradient at Ni1 and Ni2 is less sure than the known error says. In our repeats of gradients over 0.3 × 10²¹ V/m² that passed our other checks, our DFT code's and VASP's sizes differed by over a quarter at 17 of 48 sites of Ni and 12 of 44 of Ir, against 4% of all others.", "At Si and P, a coarser mesh of k-points may change the gradient by up to a quarter, or by 0.04 × 10²¹ V/m² where it is small.", "Where the asymmetry is near 1, Vzz's sign and axis say little.", "The remaining notes are on the crystal's structure and ground state.", "Another structure of this formula, one from the Materials Project in space group Pbca, lies 23 meV per atom below the crystal."]}, "run_times": {"this_property": ["Our DFT code, r²SCAN single point with electric field gradients, 2 runs (16 atoms): 21 s (420 k-points) and 42 s (980 k-points) on 16 vCPUs (Intel Xeon).", "Our DFT code, r²SCAN single point (16 atoms, 420 k-points): 53 s on 16 vCPUs (Intel Xeon).", "Together these used 31 vCPU-minutes."]}}